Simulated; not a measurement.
{"formula": "Y2Bi", "space_group": "Pnma", "property": "relaxed structure and formation energy", "method": {"name": "r²SCAN+rVV10", "program": "dft", "known_error": "On compounds with a large volume per atom in our tests, it missed measured formation enthalpies by 0.06 eV per atom and volumes by 1.7% on average. Its competing phases and elements may have used any of our builds. Put on one zero, their energies agreed within 0.13 meV per atom in nine of ten, but about one magnetic run in fifty ended in another state."}, "notes": ["A learned potential took the relaxation's first steps, and DFT finished it. No distortion of lower symmetry was looked for, except any that an order of spins or orbitals brings, so the crystal may be unstable against one.", "The values with spin–orbit coupling rest on a further run, with no atom moved and the spins started along c. All the others leave it out. In our tests on four compounds of Pb, formation energies lay 0.12 eV per atom below measured enthalpies on average without the coupling, and 0.03 below with it.", "The hull is built from a list of measured and predicted phases of these elements, in the same method. Most of those were relaxed by a learned potential and then loosely by DFT, which in a few left the potential's cell as it was.", "In our tests the cohesive energies of 22 transition metals missed by 0.4 eV per atom on average, and a compound carries its elements' errors in proportion.", "Without spin–orbit coupling, which lowers free atoms of Tl, Pb, Bi and Po, the cohesive energy is too high.", "The states at the Fermi level are averaged over about 0.1 eV.", "A label such as Y1 counts that element's sites, in the structure's order.", "The formation energy is relative to hcp Y (ferromagnetic in r²SCAN+rVV10, unlike the real metal; the moments lower that metal by about 40 meV per Y atom) and rhombohedral Bi.", "r²SCAN+rVV10 can give a metal moments that are too large, or that the real one lacks, and can choose the wrong order."], "structure": {"cell": {"a": 7.97, "b": 4.479, "c": 9.933}, "sites": [["Y", "4c", 0.0556, 0.25, 0.1766], ["Y", "4c", 0.1317, 0.25, 0.5589], ["Bi", "4c", 0.2313, 0.25, 0.8648]], "relaxed_in": "r²SCAN+rVV10", "before_relaxation": {"source": "a calculated one from the Alexandria database", "space_group": "Pnma", "cell": {"a": 8.333, "b": 4.389, "c": 9.916}, "sites": [["Y", "4c", 0.0427, 0.25, 0.166], ["Y", "4c", 0.1306, 0.25, 0.5661], ["Bi", "4c", 0.2437, 0.25, 0.8633]]}}, "values": {"formation_energy_eV_per_atom": -0.744, "energy_above_hull_meV_per_atom": 47, "cohesive_energy_eV_per_atom": 4.49, "band_gap_eV": 0.0, "states_at_fermi_level_per_eV_per_atom": 0.49, "unenhanced_sommerfeld_coefficient_mJ_per_K2_per_mol_of_atoms": 1.15, "density_g_per_cm3": 7.25, "volume_Å3_per_atom": 29.55, "magnetic_order": "ferromagnetic", "kind_of_order_is_decided_in_this_method": true, "net_moment_μB_per_formula_unit": 1.1, "formation_energy_with_spin_orbit_eV_per_atom": -0.718, "band_gap_with_spin_orbit_eV": 0.0, "states_at_fermi_level_with_spin_orbit_per_eV_per_atom": 0.52, "dimensions_of_bonding": 3, "is_polar": false, "nearest_neighbours_Å": {"Y–Bi": 3.14}, "neighbours": {"Y1": "5 Bi (2 at 3.23, 2 at 3.38 and 1 at 3.40 Å) and 5 Y (2 at 3.55, 2 at 3.76 and 1 at 3.85 Å)", "Y2": "4 Bi (1 at 3.14, 2 at 3.15 and 1 at 3.28 Å) and 7 Y at 3.28 to 3.85 Å", "Bi": "9 Y at 3.14 to 3.40 Å"}, "lowest_mixture_of_other_formulas": [{"formula": "Y5Bi3", "space_group": "Pnma", "share_of_atoms": 0.889, "formation_energy_eV_per_atom": -0.889, "structure_is_from": "the Materials Project"}, {"formula": "Y", "share_of_atoms": 0.111}], "energy_above_that_mixture_meV_per_atom": 47}, "notes_on_the_results": {"notes": ["Another structure of this formula, one from OQMD in space group P4/nmm, lies 46 meV per atom below the crystal. That structure has a formation energy of −0.790 eV per atom and 29.4 Å³ per atom, and is listed with 6 atoms in its primitive cell. On its own mesh of k-points, that structure's gap is zero in r²SCAN+rVV10 (a full calculation may find another magnetic order, and a gap that differs by about 1 eV)."]}, "run_times": {"relaxation_and_ground_state": ["The learned potential PET-MAD, first guess at the structure, which DFT may not use (12 atoms): 15 s on 4 vCPUs (AMD EPYC).", "r²SCAN+rVV10 single point, 2 runs (12 atoms): 12 s (96 k-points, light settings) and 33 s (36 k-points, spin-polarised) on 4 vCPUs (Intel Xeon).", "r²SCAN+rVV10 single point, 19 runs (spin-polarised): from 12 s (12 atoms, 96 k-points, light settings) to 1.7 min (24 atoms, 140 k-points) on 16 vCPUs (Intel Xeon), summing to 12 min.", "r²SCAN+rVV10 relaxation, 2 runs (spin-polarised): 51 s (12 atoms, 120 k-points, 7 steps) and 1.9 min (24 atoms, 140 k-points, 5 steps) on 16 vCPUs.", "r²SCAN+rVV10 single point, 4 runs (12 atoms, 96 k-points, spin-polarised, light settings): 77 s to 3.7 min each on 16 vCPUs (Intel Xeon), summing to 9.3 min.", "r²SCAN+rVV10 single point with band energies (12 atoms, 280 k-points, bands at 137 k-points, spin-polarised): 53 s on 16 vCPUs (Intel Xeon).", "r²SCAN+rVV10 single point with density of states (12 atoms, 72 k-points, 576-point k-mesh for the density of states, spin-polarised): 29 s on 16 vCPUs (Intel Xeon).", "r²SCAN+rVV10+SOC single point with density of states (12 atoms, 72 k-points, 576-point k-mesh for the density of states): 2.8 min on 16 vCPUs (Intel Xeon).", "Together these used 7.5 vCPU-hours."]}}